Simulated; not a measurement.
{"material": "amorphous Zr₀.₉Si₀.₁O₂ on GaN", "family": "amorphous insulators on GaN and silicon carbide", "design": {"channel": "GaN", "host": "Zr", "guest": "Si", "share": 0.1, "nitrogen": 0}, "what": "one periodic stack of amorphous Zr₀.₉Si₀.₁O₂ and GaN(0001), with two interfaces", "formula": "Ga120Zr32H18N120O81Si4", "method": "Quenched from the melt with the learned potential PET-MAD, and partly relaxed in r²SCAN with the channel's inner planes held. The barriers use this stack's line-up, HSE06 edges for the channel, and dielectric-dependent PBE0 edges for the vibrating glass. The channel is two mirrored halves, whose backs are capped with hydrogen and face each other across a gap.", "check_against_measurements": {"summary": "Barriers for holes were compared with 18 photoemission values from three groups, mostly of simple oxides on GaN. A change of insulator within one group's values was 0.63 eV off, against 1.03 eV for predicting no change, but among the metal oxides alone it was hardly better than predicting no change. Barriers for electrons failed the same check (1.6 eV off, no better than no change), and oxynitrides, the interface's own dipole and the other properties are unchecked.", "properties": {"barrier for holes": {"bar": "missed, with an error in a change of 0.63 eV, where 0.5 was allowed and predicting no change gives 1.03", "least_change_taken_as_resolved": "0.65 eV"}}, "failed": {"barrier for electrons": "an error in a change of 1.63 eV, against a bar of 0.50 and 1.60 for predicting no change"}}, "known_limit": "Against 12 measured cases on GaN and SiC, ten of this method's conduction edges were within about 0.8 eV, as often high as low. MgO's was about 3 eV too low, and that of an oxide of Al and Ti 1.5 eV too high. So a change in the barrier for electrons between insulators was no better than predicting none.", "caveats": ["By our own rule, a cell is partly crystallised if its cations' strongest Bragg peak is over half a perfect crystal's. Glassy ones have 0.15 to 0.4 of it, and some lie between.", "The hybrid's gaps of these glasses can miss those of real films by about 2 eV either way. Silica's is 9.9 eV against a measured 8.9 (Afanas'ev and Stesmans, 2000), and MgO's barriers on GaN are 2.3 eV for holes and 0.1 for electrons, against a measured 1.2 and 2.8 (Supardan and colleagues, 2019)."], "against_photoemission": "This very pair wasn't compared. In the check's ZrO₂ on GaN, the insulator's conduction edge over the channel's valence edge is 0.32 eV below one group's measured value, and the barrier for holes is 0.75 eV above one group's measured value. This design may miss by another amount.", "quench_ps": 13.8, "partly_crystallised": false, "strongest_bragg_peak_of_the_cations": 0.4, "barriers_ev": {"electrons": 1.294, "holes": 1.252}, "r2scan_gap_at_one_k_point_ev": 2.292, "largest_force_left_ev_angstrom": 0.141, "structure_from_learned_potential": {"lattice_angstrom": [[9.567, 5.524, 0.0], [-9.567, 5.524, 0.0], [0.0, 0.0, 45.879]], "sites_fractional": [["Ga", 0.0088, 0.5017, 0.6106], ["Ga", 0.1697, 0.8322, 0.6098], ["Ga", 0.003, 0.9972, 0.6134], ["Ga", 0.17, 0.3306, 0.6138], ["Ga", 0.3347, 0.6661, 0.6119], ["Ga", 0.3365, 0.1629, 0.6099], ["Ga", 0.5021, 0.4966, 0.6083], ["Ga", 0.6677, 0.8316, 0.6118], ["Ga", 0.5054, 0.9986, 0.609], ["Ga", 0.6709, 0.3326, 0.6124], ["Ga", 0.8413, 0.6651, 0.6122], ["Ga", 0.8403, 0.1659, 0.6129], ["N", 0.173, 0.6687, 0.596], ["N", 0.3382, 0.9983, 0.5963], ["N", 0.1687, 0.1634, 0.5982], ["N", 0.3328, 0.4964, 0.5976], ["N", 0.5036, 0.8312, 0.5968], ["N", 0.5049, 0.3301, 0.5968], ["N", 0.6726, 0.6666, 0.5981], ["N", 0.836, 0.9979, 0.5983], ["N", 0.6743, 0.1684, 0.5983], ["N", 0.8367, 0.4971, 0.5981], ["N", 0.0029, 0.8337, 0.5973], ["N", 0.0041, 0.3309, 0.5983], ["Ga", 0.1679, 0.6671, 0.5544], ["Ga", 0.3336, 0.9995, 0.5543], ["Ga", 0.1663, 0.1662, 0.5555], ["Ga", 0.332, 0.4991, 0.5551], ["Ga", 0.5002, 0.8323, 0.5547], ["Ga", 0.5009, 0.3324, 0.5545], ["Ga", 0.6684, 0.6677, 0.5552], ["Ga", 0.8339, 1.0, 0.5556], ["Ga", 0.6684, 0.1676, 0.5553], ["Ga", 0.8336, 0.4996, 0.5553], ["Ga", 0.0003, 0.8339, 0.5551], ["Ga", 0.0007, 0.3327, 0.5556], ["N", 0.0, 0.5, 0.541], ["N", 0.1667, 0.8333, 0.541], ["N", 0.0, 0.0, 0.541], ["N", 0.1667, 0.3333, 0.541], ["N", 0.3333, 0.6667, 0.541], ["N", 0.3333, 0.1667, 0.541], ["N", 0.5, 0.5, 0.541], ["N", 0.6667, 0.8333, 0.541], ["N", 0.5, 0.0, 0.541], ["N", 0.6667, 0.3333, 0.541], ["N", 0.8333, 0.6667, 0.541], ["N", 0.8333, 0.1667, 0.541], ["Ga", 0.0, 0.5, 0.4983], ["Ga", 0.1667, 0.8333, 0.4983], ["Ga", 0.0, 0.0, 0.4983], ["Ga", 0.1667, 0.3333, 0.4983], ["Ga", 0.3333, 0.6667, 0.4983], ["Ga", 0.3333, 0.1667, 0.4983], ["Ga", 0.5, 0.5, 0.4983], ["Ga", 0.6667, 0.8333, 0.4983], ["Ga", 0.5, 0.0, 0.4983], ["Ga", 0.6667, 0.3333, 0.4983], ["Ga", 0.8333, 0.6667, 0.4983], ["Ga", 0.8333, 0.1667, 0.4983], ["N", 0.1667, 0.6667, 0.4844], ["N", 0.3333, 1.0, 0.4844], ["N", 0.1667, 0.1667, 0.4844], ["N", 0.3333, 0.5, 0.4844], ["N", 0.5, 0.8333, 0.4844], ["N", 0.5, 0.3333, 0.4844], ["N", 0.6667, 0.6667, 0.4844], ["N", 0.8333, 1.0, 0.4844], ["N", 0.6667, 0.1667, 0.4844], ["N", 0.8333, 0.5, 0.4844], ["N", 0.0, 0.8333, 0.4844], ["N", 1.0, 0.3333, 0.4844], ["Ga", 0.1667, 0.6667, 0.4417], ["Ga", 0.3333, 1.0, 0.4417], ["Ga", 0.1667, 0.1667, 0.4417], ["Ga", 0.3333, 0.5, 0.4417], ["Ga", 0.5, 0.8333, 0.4417], ["Ga", 0.5, 0.3333, 0.4417], ["Ga", 0.6667, 0.6667, 0.4417], ["Ga", 0.8333, 1.0, 0.4417], ["Ga", 0.6667, 0.1667, 0.4417], ["Ga", 0.8333, 0.5, 0.4417], ["Ga", 0.0, 0.8333, 0.4417], ["Ga", 1.0, 0.3333, 0.4417], ["N", 0.0, 0.5, 0.4278], ["N", 0.1667, 0.8333, 0.4278], ["N", 0.0, 0.0, 0.4278], ["N", 0.1667, 0.3333, 0.4278], ["N", 0.3333, 0.6667, 0.4278], ["N", 0.3333, 0.1667, 0.4278], ["N", 0.5, 0.5, 0.4278], ["N", 0.6667, 0.8333, 0.4278], ["N", 0.5, 0.0, 0.4278], ["N", 0.6667, 0.3333, 0.4278], ["N", 0.8333, 0.6667, 0.4278], ["N", 0.8333, 0.1667, 0.4278], ["Ga", 0.0, 0.5, 0.3851], ["Ga", 0.1667, 0.8333, 0.3851], ["Ga", 0.0, 0.0, 0.3851], ["Ga", 0.1667, 0.3333, 0.3851], ["Ga", 0.3333, 0.6667, 0.3851], ["Ga", 0.3333, 0.1667, 0.3851], ["Ga", 0.5, 0.5, 0.3851], ["Ga", 0.6667, 0.8333, 0.3851], ["Ga", 0.5, 0.0, 0.3851], ["Ga", 0.6667, 0.3333, 0.3851], ["Ga", 0.8333, 0.6667, 0.3851], ["Ga", 0.8333, 0.1667, 0.3851], ["N", 0.1667, 0.6667, 0.3712], ["N", 0.3333, 1.0, 0.3712], ["N", 0.1667, 0.1667, 0.3712], ["N", 0.3333, 0.5, 0.3712], ["N", 0.5, 0.8333, 0.3712], ["N", 0.5, 0.3333, 0.3712], ["N", 0.6667, 0.6667, 0.3712], ["N", 0.8333, 1.0, 0.3712], ["N", 0.6667, 0.1667, 0.3712], ["N", 0.8333, 0.5, 0.3712], ["N", 0.0, 0.8333, 0.3712], ["N", 1.0, 0.3333, 0.3712], ["H", 0.3333, 1.0, 0.3489], ["H", 0.1667, 0.1667, 0.3489], ["H", 0.3333, 0.5, 0.3489], ["H", 0.5, 0.8333, 0.3489], ["H", 0.6667, 0.6667, 0.3489], ["H", 0.6667, 0.1667, 0.3489], ["H", 0.8333, 0.5, 0.3489], ["H", 0.0, 0.8333, 0.3489], ["H", 1.0, 0.3333, 0.3489], ["Ga", 0.9905, 0.494, 0.9981], ["Ga", 0.1647, 0.8355, 0.9983], ["Ga", 0.9953, 0.0025, 0.0016], ["Ga", 0.1621, 0.3344, 0.0021], ["Ga", 0.3355, 0.6638, 0.9979], ["Ga", 0.3274, 0.166, 0.0013], ["Ga", 0.4968, 0.5001, 0.0021], ["Ga", 0.6663, 0.836, 0.0017], ["Ga", 0.4943, 0.996, 1.0], ["Ga", 0.6581, 0.3309, 0.9999], ["Ga", 0.8314, 0.6661, 0.0002], ["Ga", 0.8276, 0.1688, 0.0042], ["N", 0.164, 0.6651, 0.0104], ["N", 0.3276, 0.9989, 0.0139], ["N", 0.1623, 0.1674, 0.0149], ["N", 0.331, 0.5007, 0.0149], ["N", 0.4966, 0.8302, 0.0143], ["N", 0.4943, 0.3319, 0.0145], ["N", 0.6662, 0.6676, 0.0143], ["N", 0.8306, 0.0017, 0.0154], ["N", 0.6563, 0.1645, 0.0148], ["N", 0.8272, 0.4968, 0.0138], ["N", 0.9996, 0.8356, 0.0135], ["N", 0.9954, 0.3358, 0.0154], ["Ga", 0.1665, 0.6662, 0.0551], ["Ga", 0.3325, 0.9995, 0.0564], ["Ga", 0.1664, 0.1669, 0.0571], ["Ga", 0.3333, 0.5009, 0.0569], ["Ga", 0.4992, 0.8326, 0.0565], ["Ga", 0.4997, 0.333, 0.0569], ["Ga", 0.6672, 0.6669, 0.0568], ["Ga", 0.8331, 0.9998, 0.0575], ["Ga", 0.6644, 0.1663, 0.057], ["Ga", 0.8328, 0.4992, 0.0562], ["Ga", 0.0005, 0.8335, 0.0563], ["Ga", 0.9999, 0.3346, 0.0572], ["N", 0.0, 0.5, 0.0706], ["N", 0.1667, 0.8333, 0.0706], ["N", 0.0, 0.0, 0.0706], ["N", 0.1667, 0.3333, 0.0706], ["N", 0.3333, 0.6667, 0.0706], ["N", 0.3333, 0.1667, 0.0706], ["N", 0.5, 0.5, 0.0706], ["N", 0.6667, 0.8333, 0.0706], ["N", 0.5, 0.0, 0.0706], ["N", 0.6667, 0.3333, 0.0706], ["N", 0.8333, 0.6667, 0.0706], ["N", 0.8333, 0.1667, 0.0706], ["Ga", 0.0, 0.5, 0.1132], ["Ga", 0.1667, 0.8333, 0.1132], ["Ga", 0.0, 0.0, 0.1132], ["Ga", 0.1667, 0.3333, 0.1132], ["Ga", 0.3333, 0.6667, 0.1132], ["Ga", 0.3333, 0.1667, 0.1132], ["Ga", 0.5, 0.5, 0.1132], ["Ga", 0.6667, 0.8333, 0.1132], ["Ga", 0.5, 0.0, 0.1132], ["Ga", 0.6667, 0.3333, 0.1132], ["Ga", 0.8333, 0.6667, 0.1132], ["Ga", 0.8333, 0.1667, 0.1132], ["N", 0.1667, 0.6667, 0.1272], ["N", 0.3333, 1.0, 0.1272], ["N", 0.1667, 0.1667, 0.1272], ["N", 0.3333, 0.5, 0.1272], ["N", 0.5, 0.8333, 0.1272], ["N", 0.5, 0.3333, 0.1272], ["N", 0.6667, 0.6667, 0.1272], ["N", 0.8333, 1.0, 0.1272], ["N", 0.6667, 0.1667, 0.1272], ["N", 0.8333, 0.5, 0.1272], ["N", 0.0, 0.8333, 0.1272], ["N", 1.0, 0.3333, 0.1272], ["Ga", 0.1667, 0.6667, 0.1698], ["Ga", 0.3333, 1.0, 0.1698], ["Ga", 0.1667, 0.1667, 0.1698], ["Ga", 0.3333, 0.5, 0.1698], ["Ga", 0.5, 0.8333, 0.1698], ["Ga", 0.5, 0.3333, 0.1698], ["Ga", 0.6667, 0.6667, 0.1698], ["Ga", 0.8333, 1.0, 0.1698], ["Ga", 0.6667, 0.1667, 0.1698], ["Ga", 0.8333, 0.5, 0.1698], ["Ga", 0.0, 0.8333, 0.1698], ["Ga", 1.0, 0.3333, 0.1698], ["N", 0.0, 0.5, 0.1838], ["N", 0.1667, 0.8333, 0.1838], ["N", 0.0, 0.0, 0.1838], ["N", 0.1667, 0.3333, 0.1838], ["N", 0.3333, 0.6667, 0.1838], ["N", 0.3333, 0.1667, 0.1838], ["N", 0.5, 0.5, 0.1838], ["N", 0.6667, 0.8333, 0.1838], ["N", 0.5, 0.0, 0.1838], ["N", 0.6667, 0.3333, 0.1838], ["N", 0.8333, 0.6667, 0.1838], ["N", 0.8333, 0.1667, 0.1838], ["Ga", 0.0, 0.5, 0.2264], ["Ga", 0.1667, 0.8333, 0.2264], ["Ga", 0.0, 0.0, 0.2264], ["Ga", 0.1667, 0.3333, 0.2264], ["Ga", 0.3333, 0.6667, 0.2264], ["Ga", 0.3333, 0.1667, 0.2264], ["Ga", 0.5, 0.5, 0.2264], ["Ga", 0.6667, 0.8333, 0.2264], ["Ga", 0.5, 0.0, 0.2264], ["Ga", 0.6667, 0.3333, 0.2264], ["Ga", 0.8333, 0.6667, 0.2264], ["Ga", 0.8333, 0.1667, 0.2264], ["N", 0.1667, 0.6667, 0.2404], ["N", 0.3333, 1.0, 0.2404], ["N", 0.1667, 0.1667, 0.2404], ["N", 0.3333, 0.5, 0.2404], ["N", 0.5, 0.8333, 0.2404], ["N", 0.5, 0.3333, 0.2404], ["N", 0.6667, 0.6667, 0.2404], ["N", 0.8333, 1.0, 0.2404], ["N", 0.6667, 0.1667, 0.2404], ["N", 0.8333, 0.5, 0.2404], ["N", 0.0, 0.8333, 0.2404], ["N", 1.0, 0.3333, 0.2404], ["H", 0.3333, 1.0, 0.2626], ["H", 0.1667, 0.1667, 0.2626], ["H", 0.3333, 0.5, 0.2626], ["H", 0.5, 0.8333, 0.2626], ["H", 0.6667, 0.6667, 0.2626], ["H", 0.6667, 0.1667, 0.2626], ["H", 0.8333, 0.5, 0.2626], ["H", 0.0, 0.8333, 0.2626], ["H", 1.0, 0.3333, 0.2626], ["Zr", 0.3777, 0.0974, 0.8667], ["Zr", 0.0918, 0.4985, 0.8499], ["O", 0.9933, 0.0249, 0.9608], ["Zr", 0.354, 0.9816, 0.674], ["O", 0.3563, 0.1522, 0.6498], ["O", 0.4998, 0.5024, 0.9617], ["O", 0.5954, 0.5342, 0.758], ["O", 0.6322, 0.3164, 0.9592], ["O", 0.3988, 0.0084, 0.821], ["O", 0.1783, 0.6968, 0.7738], ["O", 0.6913, 0.1861, 0.6975], ["O", 0.8854, 0.4522, 0.6935], ["O", 0.9577, 0.2909, 0.9191], ["O", 0.6258, 0.3795, 0.706], ["O", 0.3653, 0.2724, 0.8568], ["O", 0.9704, 0.7634, 0.7044], ["Zr", 0.1541, 0.4486, 0.9283], ["O", 0.3741, 0.1322, 0.7039], ["O", 0.8861, 0.8347, 0.8397], ["O", 0.6994, 0.1073, 0.915], ["Si", 0.1945, 0.561, 0.7828], ["O", 0.5125, 0.8696, 0.8446], ["O", 0.7515, 0.8895, 0.907], ["Zr", 0.5628, 0.6875, 0.9358], ["Zr", 0.4485, 0.331, 0.9342], ["O", 0.0407, 0.1258, 0.8489], ["O", 0.9592, 0.084, 0.7919], ["O", 0.826, 0.4924, 0.9088], ["O", 0.7568, 0.489, 0.8032], ["O", 0.5726, 0.3154, 0.9006], ["Zr", 0.7784, 0.304, 0.9335], ["O", 0.1709, 0.4251, 0.8801], ["Zr", 0.3248, 0.7567, 0.7307], ["O", 0.9846, 0.988, 0.654], ["O", 0.7624, 0.2869, 0.7521], ["Zr", 0.8398, 0.7995, 0.6798], ["O", 0.8796, 0.86, 0.7531], ["O", 0.496, 0.2071, 0.7583], ["O", 0.5798, 0.1155, 0.859], ["O", 0.5183, 0.9987, 0.6497], ["O", 0.4319, 0.6727, 0.7141], ["Zr", 0.9599, 0.4082, 0.7341], ["O", 0.6745, 0.0823, 0.8075], ["O", 0.6176, 0.5589, 0.9124], ["O", 0.4518, 0.9511, 0.9619], ["O", 0.1896, 0.9153, 0.7467], ["Zr", 0.0699, 0.9993, 0.816], ["O", 0.3114, 0.1665, 0.9607], ["Si", 0.5448, 0.0153, 0.8296], ["O", 0.2964, 0.3177, 0.7555], ["Zr", 0.211, 0.2574, 0.8791], ["O", 0.4258, 0.918, 0.7624], ["O", 0.6833, 0.8458, 0.9613], ["O", 0.3924, 0.953, 0.8974], ["O", 0.726, 0.5487, 0.8617], ["Zr", 0.9797, 0.6651, 0.9318], ["O", 0.1815, 0.8438, 0.6498], ["O", 0.033, 0.0976, 0.9068], ["Zr", 0.8713, 0.6408, 0.8298], ["Zr", 0.6797, 0.4143, 0.7639], ["Zr", 0.4242, 0.5066, 0.7413], ["O", 0.8095, 0.1733, 0.9647], ["O", 0.1569, 0.2963, 0.6534], ["Zr", 0.5939, 0.9507, 0.8844], ["O", 0.9571, 0.4781, 0.9574], ["O", 0.0152, 0.6244, 0.8515], ["O", 0.3638, 0.67, 0.6509], ["O", 0.1002, 0.1005, 0.7179], ["O", 0.0541, 0.536, 0.6485], ["O", 0.1607, 0.8472, 0.9548], ["O", 0.3347, 0.6012, 0.7645], ["O", 0.1488, 0.3551, 0.9636], ["O", 0.6618, 0.6671, 0.6959], ["Zr", 0.4645, 0.322, 0.6772], ["O", 0.4982, 0.9447, 0.7064], ["Zr", 0.5915, 0.0961, 0.7411], ["O", 0.2886, 0.1399, 0.9054], ["O", 0.1812, 0.9914, 0.8513], ["Zr", 0.2643, 0.9026, 0.787], ["Zr", 0.0558, 0.6577, 0.6784], ["O", 0.8262, 0.9761, 0.6993], ["Zr", 0.2787, 0.1408, 0.7426], ["O", 0.6595, 0.8264, 0.6534], ["Si", 0.6838, 0.4814, 0.893], ["Zr", 0.0242, 0.1596, 0.6807], ["Zr", 0.3406, 0.8214, 0.9318], ["Zr", 0.9048, 0.0485, 0.7444], ["O", 0.3103, 0.3834, 0.9168], ["O", 0.6587, 0.3312, 0.6541], ["O", 0.059, 0.4206, 0.7723], ["Zr", 0.859, 0.0736, 0.934], ["O", 0.721, 0.0244, 0.7496], ["O", 0.8806, 0.5537, 0.7494], ["O", 0.4753, 0.7688, 0.9087], ["O", 0.153, 0.6382, 0.919], ["O", 0.8753, 0.6763, 0.6518], ["O", 0.8606, 0.6751, 0.961], ["Si", 0.7264, 0.3419, 0.6866], ["Zr", 0.1351, 0.0118, 0.9341], ["O", 0.2405, 0.814, 0.6983], ["O", 0.2217, 0.5627, 0.8174], ["Zr", 0.9817, 0.7617, 0.7485], ["O", 0.3875, 0.4233, 0.6995], ["O", 0.8424, 0.1476, 0.654], ["Zr", 0.9082, 0.9386, 0.8767], ["O", 0.3603, 0.6564, 0.9568], ["O", 0.7839, 0.0189, 0.8602], ["O", 0.1261, 0.5861, 0.718], ["O", 0.5008, 0.4802, 0.6483], ["O", 0.0354, 0.8048, 0.7987], ["Zr", 0.8658, 0.1374, 0.8237], ["O", 0.9724, 0.244, 0.7179], ["Zr", 0.4818, 0.6236, 0.6747], ["O", 0.2289, 0.0746, 0.7885], ["O", 0.0006, 0.8402, 0.9082], ["O", 0.936, 0.3285, 0.8358], ["Zr", 0.6744, 0.0036, 0.6774]]}, "structure_after_r2scan": {"lattice_angstrom": [[9.567, 5.524, 0.0], [-9.567, 5.524, 0.0], [0.0, 0.0, 45.879]], "sites_fractional": [["Ga", 0.0084, 0.5038, 0.6109], ["Ga", 0.1699, 0.8336, 0.61], ["Ga", 0.0026, 0.9996, 0.6135], ["Ga", 0.1699, 0.3323, 0.6135], ["Ga", 0.3351, 0.6678, 0.6117], ["Ga", 0.3363, 0.1647, 0.6101], ["Ga", 0.5016, 0.4986, 0.6086], ["Ga", 0.6675, 0.834, 0.6118], ["Ga", 0.5046, 1.0, 0.6091], ["Ga", 0.6704, 0.3347, 0.6123], ["Ga", 0.841, 0.6675, 0.6125], ["Ga", 0.8393, 0.1679, 0.6127], ["N", 0.1731, 0.6702, 0.5961], ["N", 0.338, 0.0001, 0.5964], ["N", 0.1686, 0.1651, 0.5982], ["N", 0.3329, 0.4981, 0.5975], ["N", 0.5037, 0.8333, 0.5967], ["N", 0.5045, 0.3322, 0.597], ["N", 0.6722, 0.6684, 0.5984], ["N", 0.836, 0.0, 0.5983], ["N", 0.6734, 0.1701, 0.5982], ["N", 0.8365, 0.4995, 0.5982], ["N", 0.0034, 0.8359, 0.5975], ["N", 0.004, 0.3331, 0.5984], ["Ga", 0.168, 0.6674, 0.5545], ["Ga", 0.3336, 0.9997, 0.5544], ["Ga", 0.1662, 0.1664, 0.5556], ["Ga", 0.332, 0.4994, 0.5551], ["Ga", 0.5002, 0.8327, 0.5547], ["Ga", 0.5008, 0.3328, 0.5547], ["Ga", 0.6683, 0.6678, 0.5553], ["Ga", 0.8339, 0.0001, 0.5556], ["Ga", 0.6684, 0.1678, 0.5553], ["Ga", 0.8337, 0.5001, 0.5554], ["Ga", 0.0003, 0.8342, 0.5552], ["Ga", 0.0007, 0.3331, 0.5556], ["N", 0.0, 0.5, 0.541], ["N", 0.1667, 0.8333, 0.541], ["N", 0.0, 0.0, 0.541], ["N", 0.1667, 0.3333, 0.541], ["N", 0.3333, 0.6667, 0.541], ["N", 0.3333, 0.1667, 0.541], ["N", 0.5, 0.5, 0.541], ["N", 0.6667, 0.8333, 0.541], ["N", 0.5, 0.0, 0.541], ["N", 0.6667, 0.3333, 0.541], ["N", 0.8333, 0.6667, 0.541], ["N", 0.8333, 0.1667, 0.541], ["Ga", 0.0, 0.5, 0.4983], ["Ga", 0.1667, 0.8333, 0.4983], ["Ga", 0.0, 0.0, 0.4983], ["Ga", 0.1667, 0.3333, 0.4983], ["Ga", 0.3333, 0.6667, 0.4983], ["Ga", 0.3333, 0.1667, 0.4983], ["Ga", 0.5, 0.5, 0.4983], ["Ga", 0.6667, 0.8333, 0.4983], ["Ga", 0.5, 0.0, 0.4983], ["Ga", 0.6667, 0.3333, 0.4983], ["Ga", 0.8333, 0.6667, 0.4983], ["Ga", 0.8333, 0.1667, 0.4983], ["N", 0.1667, 0.6667, 0.4844], ["N", 0.3333, 1.0, 0.4844], ["N", 0.1667, 0.1667, 0.4844], ["N", 0.3333, 0.5, 0.4844], ["N", 0.5, 0.8333, 0.4844], ["N", 0.5, 0.3333, 0.4844], ["N", 0.6667, 0.6667, 0.4844], ["N", 0.8333, 1.0, 0.4844], ["N", 0.6667, 0.1667, 0.4844], ["N", 0.8333, 0.5, 0.4844], ["N", 0.0, 0.8333, 0.4844], ["N", 1.0, 0.3333, 0.4844], ["Ga", 0.1667, 0.6667, 0.4417], ["Ga", 0.3333, 1.0, 0.4417], ["Ga", 0.1667, 0.1667, 0.4417], ["Ga", 0.3333, 0.5, 0.4417], ["Ga", 0.5, 0.8333, 0.4417], ["Ga", 0.5, 0.3333, 0.4417], ["Ga", 0.6667, 0.6667, 0.4417], ["Ga", 0.8333, 1.0, 0.4417], ["Ga", 0.6667, 0.1667, 0.4417], ["Ga", 0.8333, 0.5, 0.4417], ["Ga", 0.0, 0.8333, 0.4417], ["Ga", 1.0, 0.3333, 0.4417], ["N", 0.0, 0.5, 0.4278], ["N", 0.1667, 0.8333, 0.4278], ["N", 0.0, 0.0, 0.4278], ["N", 0.1667, 0.3333, 0.4278], ["N", 0.3333, 0.6667, 0.4278], ["N", 0.3333, 0.1667, 0.4278], ["N", 0.5, 0.5, 0.4278], ["N", 0.6667, 0.8333, 0.4278], ["N", 0.5, 0.0, 0.4278], ["N", 0.6667, 0.3333, 0.4278], ["N", 0.8333, 0.6667, 0.4278], ["N", 0.8333, 0.1667, 0.4278], ["Ga", 0.0, 0.5, 0.3851], ["Ga", 0.1667, 0.8333, 0.3851], ["Ga", 0.0, 0.0, 0.3851], ["Ga", 0.1667, 0.3333, 0.3851], ["Ga", 0.3333, 0.6667, 0.3851], ["Ga", 0.3333, 0.1667, 0.3851], ["Ga", 0.5, 0.5, 0.3851], ["Ga", 0.6667, 0.8333, 0.3851], ["Ga", 0.5, 0.0, 0.3851], ["Ga", 0.6667, 0.3333, 0.3851], ["Ga", 0.8333, 0.6667, 0.3851], ["Ga", 0.8333, 0.1667, 0.3851], ["N", 0.1667, 0.6667, 0.3712], ["N", 0.3333, 1.0, 0.3712], ["N", 0.1667, 0.1667, 0.3712], ["N", 0.3333, 0.5, 0.3712], ["N", 0.5, 0.8333, 0.3712], ["N", 0.5, 0.3333, 0.3712], ["N", 0.6667, 0.6667, 0.3712], ["N", 0.8333, 1.0, 0.3712], ["N", 0.6667, 0.1667, 0.3712], ["N", 0.8333, 0.5, 0.3712], ["N", 0.0, 0.8333, 0.3712], ["N", 1.0, 0.3333, 0.3712], ["H", 0.3333, 1.0, 0.3489], ["H", 0.1667, 0.1667, 0.3489], ["H", 0.3333, 0.5, 0.3489], ["H", 0.5, 0.8333, 0.3489], ["H", 0.6667, 0.6667, 0.3489], ["H", 0.6667, 0.1667, 0.3489], ["H", 0.8333, 0.5, 0.3489], ["H", 0.0, 0.8333, 0.3489], ["H", 1.0, 0.3333, 0.3489], ["Ga", 0.9937, 0.498, 0.9975], ["Ga", 0.1649, 0.8367, 0.9988], ["Ga", 0.9994, 0.0017, 0.0], ["Ga", 0.1593, 0.3314, 0.999], ["Ga", 0.3321, 0.6645, 0.9984], ["Ga", 0.3302, 0.1676, 0.0012], ["Ga", 0.4975, 0.5003, 0.0035], ["Ga", 0.6635, 0.8303, 0.0008], ["Ga", 0.4943, 0.9956, 0.0003], ["Ga", 0.6597, 0.3326, 0.0002], ["Ga", 0.8316, 0.6661, 0.0001], ["Ga", 0.8271, 0.17, 0.0027], ["N", 0.1642, 0.6674, 0.0114], ["N", 0.3288, 1.0, 0.0141], ["N", 0.164, 0.1689, 0.0142], ["N", 0.3265, 0.4979, 0.0139], ["N", 0.4959, 0.8291, 0.0143], ["N", 0.496, 0.332, 0.0151], ["N", 0.6673, 0.6662, 0.0151], ["N", 0.831, 0.0008, 0.0133], ["N", 0.6574, 0.1648, 0.0144], ["N", 0.8295, 0.4972, 0.0136], ["N", 0.9995, 0.8356, 0.0137], ["N", 0.997, 0.3365, 0.0145], ["Ga", 0.1663, 0.6666, 0.0553], ["Ga", 0.3325, 0.9997, 0.0565], ["Ga", 0.1664, 0.1675, 0.0565], ["Ga", 0.3314, 0.4997, 0.0565], ["Ga", 0.4991, 0.8323, 0.0565], ["Ga", 0.4998, 0.3327, 0.0572], ["Ga", 0.6677, 0.667, 0.0571], ["Ga", 0.8333, 0.9998, 0.0564], ["Ga", 0.6648, 0.1664, 0.0568], ["Ga", 0.8333, 0.4995, 0.0561], ["Ga", 0.0004, 0.8338, 0.0563], ["Ga", 0.0005, 0.3349, 0.0566], ["N", 0.0, 0.5, 0.0706], ["N", 0.1667, 0.8333, 0.0706], ["N", 0.0, 0.0, 0.0706], ["N", 0.1667, 0.3333, 0.0706], ["N", 0.3333, 0.6667, 0.0706], ["N", 0.3333, 0.1667, 0.0706], ["N", 0.5, 0.5, 0.0706], ["N", 0.6667, 0.8333, 0.0706], ["N", 0.5, 0.0, 0.0706], ["N", 0.6667, 0.3333, 0.0706], ["N", 0.8333, 0.6667, 0.0706], ["N", 0.8333, 0.1667, 0.0706], ["Ga", 0.0, 0.5, 0.1132], ["Ga", 0.1667, 0.8333, 0.1132], ["Ga", 0.0, 0.0, 0.1132], ["Ga", 0.1667, 0.3333, 0.1132], ["Ga", 0.3333, 0.6667, 0.1132], ["Ga", 0.3333, 0.1667, 0.1132], ["Ga", 0.5, 0.5, 0.1132], ["Ga", 0.6667, 0.8333, 0.1132], ["Ga", 0.5, 0.0, 0.1132], ["Ga", 0.6667, 0.3333, 0.1132], ["Ga", 0.8333, 0.6667, 0.1132], ["Ga", 0.8333, 0.1667, 0.1132], ["N", 0.1667, 0.6667, 0.1272], ["N", 0.3333, 1.0, 0.1272], ["N", 0.1667, 0.1667, 0.1272], ["N", 0.3333, 0.5, 0.1272], ["N", 0.5, 0.8333, 0.1272], ["N", 0.5, 0.3333, 0.1272], ["N", 0.6667, 0.6667, 0.1272], ["N", 0.8333, 1.0, 0.1272], ["N", 0.6667, 0.1667, 0.1272], ["N", 0.8333, 0.5, 0.1272], ["N", 0.0, 0.8333, 0.1272], ["N", 1.0, 0.3333, 0.1272], ["Ga", 0.1667, 0.6667, 0.1698], ["Ga", 0.3333, 1.0, 0.1698], ["Ga", 0.1667, 0.1667, 0.1698], ["Ga", 0.3333, 0.5, 0.1698], ["Ga", 0.5, 0.8333, 0.1698], ["Ga", 0.5, 0.3333, 0.1698], ["Ga", 0.6667, 0.6667, 0.1698], ["Ga", 0.8333, 1.0, 0.1698], ["Ga", 0.6667, 0.1667, 0.1698], ["Ga", 0.8333, 0.5, 0.1698], ["Ga", 0.0, 0.8333, 0.1698], ["Ga", 1.0, 0.3333, 0.1698], ["N", 0.0, 0.5, 0.1838], ["N", 0.1667, 0.8333, 0.1838], ["N", 0.0, 0.0, 0.1838], ["N", 0.1667, 0.3333, 0.1838], ["N", 0.3333, 0.6667, 0.1838], ["N", 0.3333, 0.1667, 0.1838], ["N", 0.5, 0.5, 0.1838], ["N", 0.6667, 0.8333, 0.1838], ["N", 0.5, 0.0, 0.1838], ["N", 0.6667, 0.3333, 0.1838], ["N", 0.8333, 0.6667, 0.1838], ["N", 0.8333, 0.1667, 0.1838], ["Ga", 0.0, 0.5, 0.2264], ["Ga", 0.1667, 0.8333, 0.2264], ["Ga", 0.0, 0.0, 0.2264], ["Ga", 0.1667, 0.3333, 0.2264], ["Ga", 0.3333, 0.6667, 0.2264], ["Ga", 0.3333, 0.1667, 0.2264], ["Ga", 0.5, 0.5, 0.2264], ["Ga", 0.6667, 0.8333, 0.2264], ["Ga", 0.5, 0.0, 0.2264], ["Ga", 0.6667, 0.3333, 0.2264], ["Ga", 0.8333, 0.6667, 0.2264], ["Ga", 0.8333, 0.1667, 0.2264], ["N", 0.1667, 0.6667, 0.2404], ["N", 0.3333, 1.0, 0.2404], ["N", 0.1667, 0.1667, 0.2404], ["N", 0.3333, 0.5, 0.2404], ["N", 0.5, 0.8333, 0.2404], ["N", 0.5, 0.3333, 0.2404], ["N", 0.6667, 0.6667, 0.2404], ["N", 0.8333, 1.0, 0.2404], ["N", 0.6667, 0.1667, 0.2404], ["N", 0.8333, 0.5, 0.2404], ["N", 0.0, 0.8333, 0.2404], ["N", 1.0, 0.3333, 0.2404], ["H", 0.3333, 1.0, 0.2626], ["H", 0.1667, 0.1667, 0.2626], ["H", 0.3333, 0.5, 0.2626], ["H", 0.5, 0.8333, 0.2626], ["H", 0.6667, 0.6667, 0.2626], ["H", 0.6667, 0.1667, 0.2626], ["H", 0.8333, 0.5, 0.2626], ["H", 0.0, 0.8333, 0.2626], ["H", 1.0, 0.3333, 0.2626], ["Zr", 0.3704, 0.1091, 0.8681], ["Zr", 0.0932, 0.5283, 0.8524], ["O", 0.0194, 0.0286, 0.9595], ["Zr", 0.3522, 0.9867, 0.6745], ["O", 0.3554, 0.1559, 0.65], ["O", 0.4906, 0.4948, 0.9638], ["O", 0.5886, 0.5418, 0.7572], ["O", 0.6396, 0.3308, 0.9594], ["O", 0.3864, 0.9922, 0.8248], ["O", 0.1694, 0.7124, 0.7711], ["O", 0.6857, 0.192, 0.697], ["O", 0.8822, 0.4592, 0.6935], ["O", 0.963, 0.3133, 0.9157], ["O", 0.6236, 0.387, 0.7056], ["O", 0.3776, 0.2896, 0.8552], ["O", 0.9687, 0.7715, 0.7051], ["Zr", 0.159, 0.4725, 0.9284], ["O", 0.3749, 0.1395, 0.7046], ["O", 0.8943, 0.864, 0.8403], ["O", 0.6854, 0.1327, 0.914], ["Si", 0.1863, 0.5797, 0.7832], ["O", 0.53, 0.8774, 0.8498], ["O", 0.8076, 0.9618, 0.9099], ["Zr", 0.5236, 0.6583, 0.9352], ["Zr", 0.4706, 0.3444, 0.935], ["O", 0.0613, 0.1676, 0.8474], ["O", 0.9596, 0.1021, 0.7918], ["O", 0.8445, 0.5149, 0.9076], ["O", 0.7631, 0.5198, 0.8024], ["O", 0.5989, 0.335, 0.9017], ["Zr", 0.7803, 0.3162, 0.9315], ["O", 0.1816, 0.455, 0.8811], ["Zr", 0.3232, 0.7652, 0.7306], ["O", 0.9841, 0.996, 0.6542], ["O", 0.7577, 0.2984, 0.7519], ["Zr", 0.8404, 0.8087, 0.6802], ["O", 0.8799, 0.8736, 0.7532], ["O", 0.4946, 0.2219, 0.7582], ["O", 0.56, 0.1071, 0.8641], ["O", 0.5152, 0.0015, 0.6497], ["O", 0.4248, 0.6751, 0.7143], ["Zr", 0.9575, 0.4189, 0.7342], ["O", 0.6709, 0.0958, 0.813], ["O", 0.628, 0.5694, 0.9142], ["O", 0.4582, 0.9556, 0.962], ["O", 0.1841, 0.9382, 0.7481], ["Zr", 0.0733, 0.027, 0.8155], ["O", 0.3292, 0.1746, 0.9605], ["Si", 0.5383, 0.0121, 0.8344], ["O", 0.285, 0.3262, 0.7568], ["Zr", 0.2369, 0.2994, 0.8789], ["O", 0.4206, 0.932, 0.7618], ["O", 0.646, 0.7972, 0.9618], ["O", 0.3155, 0.9702, 0.9057], ["O", 0.7285, 0.5688, 0.8621], ["Zr", 0.9897, 0.6855, 0.9317], ["O", 0.1839, 0.8466, 0.65], ["O", 0.0818, 0.1389, 0.9062], ["Zr", 0.8726, 0.6685, 0.8303], ["Zr", 0.6804, 0.4301, 0.7643], ["Zr", 0.4138, 0.5136, 0.7427], ["O", 0.8168, 0.1851, 0.9631], ["O", 0.1576, 0.302, 0.6533], ["Zr", 0.6408, 0.9761, 0.8872], ["O", 0.9847, 0.4971, 0.9565], ["O", 0.0157, 0.6529, 0.8522], ["O", 0.3632, 0.6732, 0.6507], ["O", 0.1009, 0.1145, 0.7174], ["O", 0.0496, 0.5436, 0.6486], ["O", 0.1662, 0.8506, 0.9564], ["O", 0.3282, 0.6155, 0.7657], ["O", 0.1204, 0.3198, 0.9593], ["O", 0.6611, 0.6771, 0.6957], ["Zr", 0.4605, 0.3266, 0.6776], ["O", 0.4957, 0.9493, 0.7061], ["Zr", 0.5864, 0.1094, 0.7404], ["O", 0.3239, 0.1975, 0.9057], ["O", 0.1668, 0.015, 0.8563], ["Zr", 0.2645, 0.9179, 0.7877], ["Zr", 0.0537, 0.6646, 0.679], ["O", 0.8251, 0.9856, 0.6996], ["Zr", 0.2785, 0.1546, 0.7428], ["O", 0.6592, 0.8339, 0.6533], ["Si", 0.6993, 0.5015, 0.8935], ["Zr", 0.0233, 0.1688, 0.6808], ["Zr", 0.3428, 0.8367, 0.9313], ["Zr", 0.8988, 0.0596, 0.7445], ["O", 0.3407, 0.4377, 0.917], ["O", 0.657, 0.3379, 0.6537], ["O", 0.0534, 0.4354, 0.7733], ["Zr", 0.9307, 0.1323, 0.9371], ["O", 0.7166, 0.0384, 0.7503], ["O", 0.8792, 0.565, 0.7485], ["O", 0.4902, 0.8012, 0.9104], ["O", 0.1588, 0.656, 0.9153], ["O", 0.8737, 0.6847, 0.6521], ["O", 0.8632, 0.6741, 0.9613], ["Si", 0.7236, 0.3488, 0.6863], ["Zr", 0.176, 0.0289, 0.9307], ["O", 0.2332, 0.8274, 0.7006], ["O", 0.213, 0.5937, 0.8179], ["Zr", 0.9819, 0.7744, 0.7492], ["O", 0.3864, 0.4285, 0.7008], ["O", 0.8389, 0.1533, 0.6538], ["Zr", 0.9482, 0.9778, 0.8772], ["O", 0.3299, 0.6434, 0.9564], ["O", 0.8081, 0.0447, 0.8595], ["O", 0.1268, 0.5896, 0.7167], ["O", 0.4952, 0.4834, 0.6487], ["O", 0.0406, 0.8285, 0.7995], ["Zr", 0.8735, 0.1668, 0.824], ["O", 0.9671, 0.2527, 0.7183], ["Zr", 0.4803, 0.6283, 0.6752], ["O", 0.2415, 0.0948, 0.7912], ["O", 0.0113, 0.8612, 0.9086], ["O", 0.9401, 0.3574, 0.8375], ["Zr", 0.6718, 0.0089, 0.6773]]}, "definitions": "The barrier for holes is the channel's valence edge less the insulator's, and that for electrons is the insulator's conduction edge less the channel's. By our own rule, the glass's valence edge passes over one filled level for every 20 anions, which in oxides usually puts it 0.2 to 0.7 eV under the highest, and with nitrogen can put it further. Its conduction edge passes over up to as many empty levels that are spread over fewer than ten atoms.", "run_times": ["r²SCAN and HSE06 on the channel's crystal (4 atoms): 11 s on 16 vCPUs (Intel Xeon).", "melt, quench and vibrations of the glass with PET-MAD, 6 runs (99 atoms): 1,009 to 1,249 s each on 4 vCPUs (Intel Xeon).", "r²SCAN relaxation of the glass in the DFT code, 6 runs (99 atoms): 98 to 351 s each on 16 vCPUs (AMD EPYC, Intel Xeon).", "levels of the glass in the DFT code, once with HSE06 and twice with dielectric-dependent PBE0, 6 runs (99 atoms): 183 to 368 s each on 16 vCPUs (AMD EPYC).", "melt and quench of the insulator on the channel with PET-MAD, 10 runs (285 atoms): 648 to 1,609 s each on 16 vCPUs (AMD EPYC, Intel Xeon).", "r²SCAN relaxation of the stack in the DFT code, 10 runs (375 atoms): 331 to 1,126 s each on 16 vCPUs (AMD EPYC, Intel Xeon)."]}